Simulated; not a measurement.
{"formula": "Ba4Cr2US9", "space_group": "P321", "property": "magnetic ground state among collinear orders", "method": {"name": "r²SCAN+rVV10", "program": "dft", "known_error": "On compounds of Ce, Yb and the actinides in our tests, it told rightly whether a magnet has a net moment or is an antiferromagnet in 29 of 41, and gave moments to 30 of 43 that have no magnetic order. Its competing phases and elements may have used any of our builds. Put on one zero, their energies agreed within 0.13 meV per atom in nine of ten, but about one magnetic run in fifty ended in another state."}, "notes": ["The moments are spins alone, and a site's is that within a sphere whose radius is about 0.4 of its atom's shortest bond.", "A label such as Cr1 counts that element's sites, in the structure's order.", "The values with spin–orbit coupling rest on a further run, with no atom moved and the spins started along c. All the others leave it out. A small change in an actinide's spin doesn't show that the coupling matters little.", "A partly filled 5f shell has several states in r²SCAN, and a calculation can end in one that is up to 0.1 eV per atom above the lowest, with another gap and another ranking of the magnetic orders.", "The moments on uranium are the spins alone, without the orbital moment, which opposes the spin and is usually as large or larger. The real moments on uranium, and their order, may be quite different, or they may vanish.", "The fillings of the 5f orbitals in these states weren't compared, so some of the difference between them may not be a coupling of the spins.", "r²SCAN puts the filled 5f levels of uranium too high and the empty ones too low, so the real gap may be much wider than r²SCAN's."], "caution": "Some of these results are doubtful; see the notes after them.", "values": {"magnetic_order": "antiferromagnetic", "kind_of_order_is_decided_in_this_method": true, "net_moment_μB_per_formula_unit": 0.0, "site_moments_μB": {"Cr1": [2.62, -2.62], "Cr2": [2.66, -2.66], "Cr3": [2.63, -2.63], "U1": [1.88, -1.88], "U2": [1.81, -1.81], "S2": [0.04, -0.04]}, "with_spin_orbit": {"sizes_of_spin_moments_μB": {"Cr": 2.64, "U": 1.72}}, "without_it_on_the_same_k_points": {"sizes_of_spin_moments_μB": {"Cr": 2.64, "U": 1.84}}, "list_of_orders_from_another_structure_or_filling": [{"order": "spins opposed in all of the Cr1–Cr1 pairs at 3.03 Å, all of the Cr1–U1 pairs at 3.31 Å and all of the Cr1–Cr3 pairs at 6.92 Å", "energy_meV_per_magnetic_atom": -105}, {"order": "spins opposed in all of the Cr1–Cr1 pairs at 3.03 Å, all of the Cr1–U1 pairs at 3.31 Å and 2/3 of the Cr1–Cr3 pairs at 6.92 Å", "energy_meV_per_magnetic_atom": -105}, {"order": "spins opposed in all of the Cr1–Cr1 pairs at 3.03 Å, all of the Cr1–U1 pairs at 3.31 Å and 1/3 of the Cr1–Cr3 pairs at 6.92 Å", "energy_meV_per_magnetic_atom": -105}, {"order": "the ground state's order (spins opposed in all of the Cr1–Cr1 pairs at 3.03 Å, none of the Cr1–U1 pairs at 3.31 Å and 2/3 of the Cr1–Cr3 pairs at 6.92 Å)", "energy_meV_per_magnetic_atom": -98}, {"order": "Cr opposed to U (spins opposed in none of the Cr1–Cr1 pairs at 3.03 Å, all of the Cr1–U1 pairs at 3.31 Å and none of the Cr1–Cr3 pairs at 6.92 Å)", "energy_meV_per_magnetic_atom": -90}, {"order": "parallel spins", "energy_meV_per_magnetic_atom": 0}]}, "structure": {"cell": {"a": 11.933, "c": 9.596}, "sites": [["Ba", "3e", 0.3737, 0, 0], ["Ba", "3f", 0.3196, 0, 0.5], ["Ba", "6g", 0.0431, 0.7042, 0.2508], ["Cr", "2c", 0, 0, 0.3468], ["Cr", "2d", "1/3", "2/3", 0.1034], ["Cr", "2d", "1/3", "2/3", 0.4146], ["U", "1a", 0, 0, 0], ["U", "2d", "1/3", "2/3", 0.7542], ["S", "3f", 0.8441, 0, 0.5], ["S", "6g", 0.0166, 0.1738, 0.8062], ["S", "6g", 0.1638, 0.5177, 0.2599], ["S", "6g", 0.1773, 0.6804, 0.5637], ["S", "6g", 0.1791, 0.6877, 0.9514]], "relaxed_in": "r²SCAN+rVV10", "starting_structure": "a calculated one from the Materials Project"}, "ground_state": {"method": "r²SCAN+rVV10", "program": "dft", "energy_above_hull_meV_per_atom": 0}, "notes_on_the_results": {"notes": ["By their coarse meshes of k-points, the list's energies can be several meV off.", "Spins are opposed in all of the Cr1–Cr1 pairs at 2.94 Å and in all of the Cr2–Cr3 pairs at 2.99 Å.", "This is the lowest state found from 67 collinear starts. The list's distances and energies, per Cr or U atom, are from rougher runs with fewer k-points, on the structure to which parallel spins first relaxed. With the two compared states relaxed and with the full k-points, this state lies 35 meV per Cr or U atom below parallel spins. The order that is lowest in the list was relaxed too, and ended clearly higher. The list leaves out further states, from −104 up. In the list, the state at 0 is a metal.", "Parallel spins gain 54 meV per Cr or U atom on leaving the crystal's symmetry, under which the electrons share a degenerate level's orbitals equally. That comes from filling some of those orbitals rather than others, together with the distortion, and mostly from the filling if the atoms hardly move. The comparison of the orders allows for it.", "In its magnetic order, a distortion shifts atoms by up to 0.03 Å, which is averaged out in the structure that is given. Before that averaging, U1 has 6 S (2 at 2.70, 2 at 2.72 and 2 at 2.74 Å).", "The list is from before parallel spins gained 54 meV per Cr or U atom, so its differences hold much of that gain, and aren't couplings of the spins.", "The ground state's band edges weren't searched for again with spin–orbit coupling, so its gap with that may be too wide."]}}